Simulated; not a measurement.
{"formula": "Sc12Ni6Sn", "space_group": "Im-3", "property": "Bader charges", "method": {"name": "r²SCAN, with Bader's analysis of the density", "program": "our DFT code", "known_error": "In our tests on over 100 crystals, our DFT code's and VASP's mean charges of an element differed by 0.01 e in the median, and by about 0.3 e at most, in perchlorates, where our DFT code's match a calculation with all the electrons."}, "notes": ["A Bader charge is not an oxidation state: in a salt it's usually smaller, and in an alloy it also counts how the atoms share the space.", "Our own script averages the atoms' charges, and gives any maximum of the density on a bond between two like atoms of a non-metal or metalloid to those atoms.", "Electrons between the atoms, as in an electride, count as an atom's unless the density has a maximum there.", "The values leave out spin–orbit coupling."], "caution": "The crystal's structure or ground state is in some doubt; see the notes after the results.", "values": {"mean_charges_e": {"Sc": 1.27, "Ni": -1.95, "Sn": -2.53}, "mean_basin_volumes_Å3": {"Sc": 14.1, "Ni": 24.5, "Sn": 42.2}, "electrons_outside_the_atoms_per_formula_unit": 0.93}, "structure": {"cell": {"a": 9.019}, "sites": [["Sc", "24g", 0, 0.1895, 0.2996], ["Ni", "12e", 0.1299, 0, 0.5], ["Sn", "2a", 0, 0, 0]], "relaxed_in": "r²SCAN", "starting_structure": "a calculated one from the Alexandria database"}, "ground_state": {"method": "r²SCAN", "program": "our DFT code", "energy_above_hull_meV_per_atom": 10, "magnetic_order": "ferromagnetic", "kind_of_order_is_decided_in_this_method": false}, "notes_on_the_results": {"notes": ["The density has maxima away from the nuclei, whose 0.93 electrons per formula unit belong to no atom.", "The basins leave out 2% of the cell, where the density is under 0.001 electrons per bohr³ or belongs to no atom.", "The remaining notes are on the crystal's structure and ground state.", "The magnetic order is undecided, since the lowest states are too close to rank with confidence. DFT often gives a metal weak moments that the real one lacks, so this one's may not be real."]}, "run_times": {"this_property": ["Our DFT code, r²SCAN single point with Bader charges (19 atoms, 256 k-points, spin-polarised): 67 s on 16 vCPUs (AMD EPYC)."]}}